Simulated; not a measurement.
{"what": "The least recoil energy that knocks WH off a surface, as in sputtering and in the ion step of plasma atomic layer etching", "surface": "bare W(110), then modified (added H: 1 in the cell, or 1.2 per nm²)", "kick": "It's given to the group WH, led by its W, with ligands that it shared with its neighbours, along the outward normal.", "series": "Other records change the material, its ending, the modifier, its coverage, the kicked atoms or the angle.", "method": "Born–Oppenheimer molecular dynamics in plane-wave PAW DFT, with r²SCAN in VASP, a cutoff of 400 eV and no dipole correction. It has a shifted 2×2 mesh, Gaussian smearing of 0.2 eV, whose free energy it follows, and the PAW files H and W.", "search": "The kicked atoms are given one common velocity, and the rest start still, at 0 K. Velocity Verlet moves them on VASP's forces, with no thermostat and a time step that keeps each move under about 0.1 Å. As bonds stretch, the electrons are solved again from spin-polarised starts, and a lower state is taken. A trial near the threshold then goes back to about where that state became the lower. The energy that it still gains is added to the outward motion of the kicked atoms and their ligands. A trial ends once the leading atom has turned back, or has come clear, with whatever it carries, by 2.5 Å more than the covalent radii's sum and at least 4 Å, or by 0.8 Å less once it's over the whole slab and pulled by under 0.2 eV/Å. One that does neither in 1.6 ps or 700 steps, or that nears the slab's next image, counts as not leaving. One that is clear counts as leaving if it has energy to spare. That is its kinetic energy along the normal, less the binding that remains and the numerical drift of the total energy, of which a hot molecule, or one with atoms that weren't kicked, is charged only its rise's share. The binding comes from the slab and the fragment calculated apart, each neutral and as it stands. Kicks are tried until one that takes it off and one that doesn't lie within 6%. That assumes that a stronger kick never does less, which can fail where the atom runs into others or can take them with it. Where that seemed likely, a weaker kick was tried too.", "limits": "This is one site and one direction, and counts only the first flight. What leaves is taken to be neutral, and the electrons stay in their lowest state that was found. Their total spin is free to change, which a real flight may be too quick for, and would then cost more. There are no vibrations, which would spread the threshold, and no spin–orbit coupling, which would lower it for a heavy open-shell atom. It isn't the ion energy at which sputtering begins, since an ion passes on only part of its energy, and that has to be turned outwards.", "check_against_measurements": "Three thresholds in r²SCAN were checked against electron-beam damage. A threshold's largest part is the energy to free an atom, which was checked by 24 elements' cohesive energies, without zero-point or spin–orbit terms. In r²SCAN those are a mean of 0.36 eV (6%) off, and the differences between elements 0.51 eV (25%), of which 94% have the right sign. The three thresholds meet the marks that were set beforehand, but those differences miss theirs, of 20%, so a comparison between elemental solids is rough. W's own cohesive energy is 8.06 eV, 9.4% under the measured one (Kittel, 2005). Its bonds to other elements weren't checked.", "slab": "W₆₀H, over 85 Å². The slab was cut from the bulk crystal, with 5 atomic layers. The lowest 2 are held at the bulk's places. The modified layer is the lowest, in r²SCAN+rVV10 in our DFT code, of those that learned potentials proposed after 7,212 trial structures. A plasma leaves a layer that is less ordered, and often thicker. Its lattice is r²SCAN+rVV10's, from our DFT code. Its free atoms were relaxed in r²SCAN in VASP, to a largest force of 0.03 eV/Å.", "threshold_in_r²SCAN": {"eV": 10.5, "between_eV": [10.18, 10.74], "found": "as the middle of those two kicks, to within 2.7%", "the_W_leaves_just_above_it_as": "W"}, "the_kicked_atoms": {"about": "In r²SCAN, before the kick. Bonds are judged by distance, up to 1.25 times the covalent radii's sum, but none is counted between a compound's cations, and only one for an H on a non-metal. Bader's charges scatter by about 0.1 e between like atoms.", "kicked_mass_Da": 184.8, "depth_of_the_W_under_the_highest_atom_Å": 1.1, "bonds_to_the_rest_Å": {"W–W": [2.67, 2.68, 2.73, 2.76, 2.76, 2.76, 3.1, 3.12, 3.15, 3.17], "H–W": [1.92, 2.06]}, "bonds_within_the_group_Å": {"W–H": [2.04]}, "Bader_charges_e": {"the_kicked_W": 0.06, "the_whole_group": -0.38, "mean_of_the_atoms_that_hold_it": {"W": 0.02}}}, "frozen_removal_energy": {"about": "The energy to take the kicked atoms far away with every atom frozen, theirs and the slab's, as single points on the r²SCAN structure. The slab and the free atoms are each neutral, and each the lowest that a few starting spins led to. The other methods start from r²SCAN's electronic states, and only rVV10 has long-range dispersion. Nothing relaxes, so it's more than a desorption energy.", "eV": {"r²SCAN": 10.93, "r²SCAN+rVV10": 11.35, "PBEsol": 12.06, "RPBE": 9.93}, "the_methods": "agree that it costs energy", "spread_eV": 2.13, "spread_%_of_r²SCAN's": 19.5, "moments_in_r²SCAN_μB": {"free WH": 5, "the slab that is left": 0.0}}, "trials_in_r²SCAN": [{"kick_eV": 10.18, "outcome": "the W turned back", "kicked_atoms_that_the_W_left_behind": ["H"], "after_fs": 426, "steps_calculated": 199, "highest_rise_of_the_group's_centre_Å": 3.83, "gained_by_changes_of_spin_state_eV": 0.02, "drift_of_the_total_energy_%_of_the_kick": 0.0}, {"kick_eV": 10.74, "outcome": "W leaves", "kicked_atoms_that_the_W_left_behind": ["H"], "after_fs": 343, "steps_calculated": 168, "highest_rise_of_the_group's_centre_Å": 4.63, "kinetic_energy_along_the_normal_eV": 0.26, "binding_that_remains_eV": 0.2, "spare_eV": 0.05, "gained_by_changes_of_spin_state_eV": 0.01, "drift_of_the_total_energy_%_of_the_kick": 0.2}, {"kick_eV": 15.6, "outcome": "W leaves", "kicked_atoms_that_the_W_left_behind": ["H"], "after_fs": 162, "steps_calculated": 75, "highest_rise_of_the_group's_centre_Å": 4.77, "kinetic_energy_along_the_normal_eV": 5.32, "binding_that_remains_eV": 0.18, "spare_eV": 5.12, "gained_by_changes_of_spin_state_eV": 0.02, "drift_of_the_total_energy_%_of_the_kick": 0.1}], "the_slowest_flight_that_left": {"about": "In r²SCAN, after the kick of 10.74 eV. The rise, the kinetic energy and the pull are along the normal, for the centre of mass of the kicked atoms with any ligands that hung on them, less any that have broken away. Their moment is that within the PAW spheres, which hold only part of it.", "columns": ["fs", "rise_Å", "kinetic_energy_eV", "the_cell's_potential_energy_eV", "pull_back_eV_per_Å", "moment_μB"], "rows": [[16.19, 0.53, 9.49, 1.17, 3.42, 0.0], [33.79, 1.06, 7.76, 2.85, 3.56, 1.54], [51.39, 1.53, 6.16, 4.41, 3.46, 2.26], [73.39, 2.04, 4.25, 6.25, 3.51, 3.38], [99.39, 2.53, 2.72, 7.79, 2.01, 3.91], [131.92, 3.01, 1.58, 8.94, 1.25, 4.19], [177.79, 3.51, 0.81, 9.56, 1.55, 4.38], [239.74, 4.0, 0.44, 9.78, -0.47, 4.5], [317.54, 4.5, 0.29, 10.06, 0.24, 4.53]], "hardest_pull_eV_per_Å": 3.91, "at_a_rise_of_Å": 1.75, "as_W_comes_clear": {"angle_from_the_normal_deg": 19, "kinetic_energy_of_its_sideways_motion_eV": 0.03, "kinetic_energy_of_the_slab_eV": 0.41, "largest_move_of_an_atom_of_the_slab_Å": 0.67}}, "tests_of_the_method": {"The frozen removal energy in r²SCAN on a shifted 4×4 mesh": {"eV": 11.04, "difference_eV": 0.11, "difference_%": 1.0}}, "structure": {"about": "In Å, with atoms counted from 0.", "cell": [[10.485, 0.0, 0.0], [-3.813, 8.088, 0.0], [0.0, 0.0, 24.0]], "symbols": ["W", "W", "W", "W", "W", "W", "W", "W", "W", "W", "W", "W", "W", "W", "W", "W", "W", "W", "W", "W", "W", "W", "W", "W", "W", "W", "W", "W", "W", "W", "W", "W", "W", "W", "W", "W", "W", "W", "W", "W", "W", "W", "W", "W", "W", "W", "W", "W", "W", "W", "W", "W", "W", "W", "W", "W", "W", "W", "W", "W", "H"], "positions": [[-0.477, 4.718, 2.0], [0.0, 7.414, 2.0], [1.43, 0.674, 2.0], [1.906, 3.37, 2.0], [2.383, 6.066, 2.0], [4.289, 2.022, 2.0], [4.766, 4.718, 2.0], [5.242, 7.414, 2.0], [6.672, 0.674, 2.0], [7.149, 3.37, 2.0], [-2.86, 6.066, 2.0], [-0.953, 2.022, 2.0], [0.953, 5.392, 4.235], [5.242, 0.0, 4.235], [2.86, 1.348, 4.235], [3.336, 4.044, 4.235], [3.813, 6.74, 4.235], [5.719, 2.696, 4.235], [6.196, 5.392, 4.235], [0.0, 0.0, 4.235], [8.102, 1.348, 4.235], [-1.906, 4.044, 4.235], [-1.43, 6.74, 4.235], [0.477, 2.696, 4.235], [2.382, 6.065, 6.468], [6.672, 0.673, 6.466], [4.288, 2.022, 6.467], [4.768, 4.72, 6.465], [5.241, 7.414, 6.467], [7.148, 3.37, 6.468], [-2.857, 6.067, 6.468], [1.428, 0.673, 6.467], [-0.953, 2.023, 6.47], [-0.477, 4.716, 6.469], [0.0, 7.414, 6.467], [1.908, 3.369, 6.471], [3.811, 6.738, 8.702], [8.104, 1.345, 8.702], [5.717, 2.694, 8.701], [6.196, 5.394, 8.703], [-0.005, -0.002, 8.707], [-1.908, 4.044, 8.707], [-1.428, 6.74, 8.7], [2.861, 1.344, 8.705], [0.479, 2.694, 8.709], [0.95, 5.394, 8.707], [5.244, 0.002, 8.703], [3.341, 4.04, 8.703], [5.249, 7.417, 10.855], [-0.944, 2.013, 10.867], [7.14, 3.369, 10.845], [-2.855, 6.06, 10.85], [1.445, 0.638, 10.848], [-0.486, 4.731, 10.862], [0.007, 7.401, 10.856], [4.278, 2.017, 10.853], [1.922, 3.354, 10.859], [2.378, 6.081, 10.841], [6.69, 0.682, 10.843], [4.759, 4.713, 10.839], [0.181, 3.309, 11.966]], "held_atoms": [0, 1, 2, 3, 4, 5, 6, 7, 8, 9, 10, 11, 12, 13, 14, 15, 16, 17, 18, 19, 20, 21, 22, 23], "kicked_atoms": [49, 60], "direction_of_the_kick": [0, 0, 1], "moves_of_over_0.2_Å_by_the_end_of_the_trial_at_10.74_eV": {"W 49": [-0.38, -0.05, 4.63], "H 60": [0.52, 0.4, 0.12]}}, "run_times": ["r²SCAN relaxation in VASP (61 atoms): 630 s on 32 vCPUs (AMD EPYC).", "single point in VASP (r²SCAN), 6 runs (59 to 61 atoms): 187 to 1,600 s each on 32 vCPUs (AMD EPYC, Intel Xeon).", "single points of a free atom or molecule in VASP, in several spin states (r²SCAN), 2 runs (1 to 2 atoms): 367 to 588 s each on 16 vCPUs (AMD EPYC, Intel Xeon).", "a leg of a r²SCAN trajectory in VASP, 12 runs (61 atoms): 1,454 to 5,307 s each on 32 vCPUs (AMD EPYC, Intel Xeon).", "single points in VASP (r²SCAN, r²SCAN+rVV10, PBEsol, RPBE), 2 runs (59 to 61 atoms): 282 to 346 s each on 32 vCPUs (AMD EPYC, Intel Xeon).", "single points of a free atom or molecule in VASP, in several spin states (r²SCAN, r²SCAN+rVV10, PBEsol, RPBE) (2 atoms): 296 s on 16 vCPUs (AMD EPYC).", "r²SCAN single point in VASP, with Bader's charges by critic2 (61 atoms): 196 s on 32 vCPUs (Intel Xeon)."]}